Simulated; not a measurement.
{"kind": "the pinning of a ferroelectric domain wall by a point defect", "material": "HfO₂", "phase": "the polar orthorhombic phase (Pca2₁), with its long axis a, its polar and spacer layers of oxygen stacked along b, and its polar axis c. Its non-polar parent is taken as the cubic fluorite", "condition": "on its own relaxed lattice", "wall": "180° wall on (010), with the tetragonal pattern kept and the polar layers in register", "domains": "B is A under the operation (−a,b,−c) about a cation's site of the cubic fluorite. The tetragonal pattern is the oxygen columns' alternating shift along a.", "route": "As the wall moves, each oxygen stays within its own tetrahedron of cations.", "defect": "W in place of Hf, with a charge of +2", "site": "at (0, 0, 0) of the non-polar parent's cell", "method": "Plane-wave PAW DFT at 0 K, with no applied field and no zero-point energy, in our DFT code, whose builds are named with the runs below. The main method is r²SCAN+rVV10, on whose forces the structures were relaxed. The periodic cell has 216 sites and two walls, and is 45 Å long. Its vectors are held at the clean cell's, midway through a step. The defect repeats every 7.3 Å along the wall, one to 53 Å², and every energy is for that area. A uniform background balances its charge, with no correction. Its images make a charged sheet, whose field can attract a wall that is more polarisable than a domain. One wall was put at 4 places, 5.0 Å apart. At each, the defect began on its own site, wherever the switching had carried that, and its diffusion wasn't searched. Deep in a domain the defect lies 13.8 Å or more from either wall. Each time DFT relaxed it, the learned potential PET-MAD then relaxed 11 shaken copies, and DFT tried the lowest other forms that it found, and those from the wall's other places, if any. PET-MAD also relaxed up to 8 starts each time with one nearby oxygen moved by about 1 Å. DFT tried up to three low forms from those, and any like forms from the other places, short of a hop, which lowered none of the structures. A wall's stated distance leaves out any slide or lean of under a fifth of a step. At its lowest place, the host's moves and any empty site count from a clean cell whose wall lies only about there, which can shift them by 0.1 Å or more. A climbing elastic band joins each place to the next. It began on the clean wall's path, and on another too where PET-MAD found a lower one from other orders of the moving rows. The values in r²SCAN, PBEsol, LDA and HSE06 are single points on the main method's structures, stretched to each one's own lattice, which tend to agree better than separate relaxations would. At this wall the LDA can favour the form halfway through a step, where it usually has no point. So its barriers, which count from a band's ends, can lie far under its highest climbs, as they did by 21 to 69% in three alloys that are rich in Zr. Our DFT code's energies are on a shifted 2×2×1 k-mesh, at a cutoff of 540 eV (510 in HSE06). Its search for lower electronic states was on for each of those points, which were closed shells, without spin.", "numerical_checks": "For 55 cases in AlN, GaN and ZnO, a cell of 1.5 or 2 times the area, with longer columns, changed 54 bindings by 0.012 eV on average (7% of their mean size, and 0.15 eV at most, though some under 0.04 eV rose by half or more), and one by 0.22 eV, or 46% (GaN's N vacancy with a charge of +3, which took another form in the wider cell). But the barrier through the defect, less the clean wall's, fell in 46 of the 47 that have one, on average by about 100% of its mean size, and in nine enough to change its sign. For three defects in PbTiO₃, at 2.25 times the area, those two changes were 27% and 87%. For six at HfO₂'s Pbca wall, at twice the area, they were 7% and 104%, and for a charged vacancy the second changed sign. At another of HfO₂'s (010) walls three bindings fell by 8 to 38%, most for a charged vacancy that had held the wall partway through a step. So barriers, and such bindings, hold only for the cell that is named. Other walls of fluorites, and the niobates, hadn't been compared so. In 16 cases VASP's bindings on the same structures differed by 4% on average. Three times as many shaken copies changed none of 15 defects in AlN, HfO₂ and PbTiO₃ by over 1 meV, but shakes can miss a lower form altogether. Only fluorites can have had such starts, and the method says if they did. ", "series": ["The 180° wall on (010), with the tetragonal pattern kept and the polar layers in register, moving so that each oxygen stays within its own tetrahedron of cations, in HfO₂, on its own relaxed lattice, with a defect at (0, 0, 0) of the non-polar parent's cell, in a supercell of 216 sites, changing the defect", "The 180° wall on (010), with the tetragonal pattern kept and the polar layers in register, moving so that each oxygen stays within its own tetrahedron of cations, with W in place of a cation, with a charge of +2, at (0, 0, 0) of the non-polar parent's cell, in a supercell of 216 sites, changing the crystal"], "lab_check": "No measured wall energy, barrier or binding energy was found for HfO₂ or ZrO₂, so these values are unchecked. Of the first twelve 180° walls calculated in Hf₀.₅Zr₀.₅O₂, the main method's lowest is the one that is locally Pbca, which is the one that has been imaged (PMC8814215). That is a weak test, since earlier calculations agree. A preprint's line scans find more La at two of HfO₂'s walls than in the domains (arXiv:2603.15041), and our mark, set beforehand, was that La paired with a vacancy binds by over 0.05 eV at more than half of the walls. It does so at four of the six that were calculated, one of them by only 0.07 eV, and the other two give no binding, since the vacancy hops. That too is weak, as it tests only a sign, and our rule for telling a hop was settled after those runs.", "frame": "The wall lies in the xy plane, with the domain A above it and B below, and a step moves it upwards, so that B grows. From the non-polar parent, A's cations are shifted against its anions towards +x, and B's towards −x, and at a 90° wall both towards +z as well. A row is a line of atoms along x.", "meanings": "The binding energy is how far the lowest of the wall's places lies below the defect deep in the domain that it prefers. It's about zero or negative for a defect that repels the wall. The highest climb is the largest rise from any place to a later one as the wall passes, where steps beyond those calculated are taken to have the clean barrier.", "binding_energy_eV": {"r²SCAN+rVV10": 0.629, "r²SCAN": 0.657, "PBEsol": 0.577, "LDA": 0.525, "HSE06": 0.712}, "energy_deep_in_B_less_that_deep_in_A_eV": {"r²SCAN+rVV10": -0.001, "r²SCAN": -0.001, "PBEsol": -0.001, "LDA": -0.002, "HSE06": -0.001}, "clean_wall's_barrier_eV": {"r²SCAN+rVV10": 0.264, "r²SCAN": 0.282, "PBEsol": 0.234, "LDA": 0.191, "HSE06": 0.254}, "barrier_of_the_step_through_the_defect_upwards_and_downwards_eV": {"r²SCAN+rVV10": [0.451, 0.705], "r²SCAN": [0.44, 0.729], "PBEsol": [0.44, 0.663], "LDA": [0.464, 0.63], "HSE06": [0.447, 0.785]}, "highest_climb_to_pass_the_defect_upwards_and_downwards_eV": {"r²SCAN+rVV10": [0.892, 0.893], "r²SCAN": [0.939, 0.94], "PBEsol": [0.811, 0.812], "LDA": [0.716, 0.718], "HSE06": [0.966, 0.967]}, "agreement": "The methods agree on the sign of the defect's binding energy to the wall, and span 26% of the largest value. The methods agree on the sign of the barrier of the step through the defect, as the mean of its two directions, less the clean wall's, and span 17% of the largest value. The methods agree on the sign of the highest climb to pass the defect, in the harder direction, less the clean wall's barrier, and span 26% of the largest value.", "as_the_wall_passes": {"states": ["defect deep in A", "wall 8.8 Å below the defect", "top of band 1", "wall 3.8 Å below the defect", "top of band 2", "wall 1.3 Å above the defect", "top of band 3", "wall 6.2 Å above the defect", "defect deep in B"], "energies_eV": {"r²SCAN+rVV10": [0.0, -0.074, 0.013, -0.376, 0.075, -0.63, -0.147, -0.166, -0.001], "r²SCAN": [0.0, -0.079, 0.002, -0.368, 0.071, -0.658, -0.152, -0.168, -0.001], "PBEsol": [0.0, -0.072, 0.005, -0.356, 0.085, -0.578, -0.136, -0.157, -0.001], "LDA": [0.0, -0.068, 0.009, -0.361, 0.104, -0.527, -0.138, -0.16, -0.002], "HSE06": [0.0, -0.084, -0.023, -0.376, 0.071, -0.713, -0.175, -0.178, -0.001]}}, "in_r²SCAN+rVV10": {"clean_wall_energy_mJ_per_m2": 420, "single_domain": {"lattice_Å": {"a": 5.231, "b": 5.018, "c": 5.043}, "change_of_polarisation_as_the_wall_passes_by_Berry_phases_µC_per_cm2": 108.0}, "deep_in_A": {"W in place of Hf": {"distances_to_the_nearest_counter_ions_Å": [1.82, 1.94, 1.95, 2.0, 2.02, 2.14, 2.16, 3.27], "Bader_charge": 3.15}, "furthest_move_of_a_host_atom": "O, by 0.25 Å"}, "deep_in_B": {"W in place of Hf": {"distances_to_the_nearest_counter_ions_Å": [1.82, 1.94, 1.95, 2.0, 2.02, 2.14, 2.16, 3.27], "Bader_charge": 3.15}, "furthest_move_of_a_host_atom": "O, by 0.25 Å"}, "at_the_lowest_of_the_wall's_places": {"W in place of Hf": {"distances_to_the_nearest_counter_ions_Å": [1.83, 1.84, 1.89, 1.91, 2.05, 2.08, 2.91, 3.11], "Bader_charge": 3.17}, "furthest_move_of_a_host_atom": "O, by 0.44 Å"}}, "from_the_last_filled_level_to_the_first_empty_one_on_the_k-mesh_deep_in_A_deep_in_B_and_at_the_lowest_place_eV": {"about": "The charged sheet bends the bands across this cell, which can narrow these by 1 eV or more, and in a squat cell its images can widen them. So they're neither the crystal's gap nor a lone defect's level.", "r²SCAN+rVV10": [1.71, 1.72, 2.24], "HSE06": [2.6, 2.61, 3.15], "with_the_walls_and_no_defect": {"r²SCAN+rVV10": 4.94, "HSE06": 6.09}}, "structure_in_r²SCAN+rVV10": {"about": "The atoms within 3.9 Å of the defect at the lowest of the wall's places, in Å from it.", "atoms": ["W 0.000 0.000 0.000", "O -0.861 0.950 -1.299", "O 0.941 1.213 1.017", "O 1.535 -0.488 -0.991", "O -1.404 -0.569 1.166", "O -0.790 -1.654 -0.907", "O 0.990 -1.344 1.236", "O -1.554 1.954 1.498", "O 1.639 2.117 -1.582", "Hf 2.436 -2.278 0.123", "Hf -2.620 -2.201 0.019", "Hf -0.294 -2.234 2.624", "Hf 2.288 0.374 2.597", "O -3.401 -0.500 -1.009", "O 0.618 -0.445 3.519", "Hf -0.072 -2.514 -2.637", "Hf 2.436 0.449 -2.677", "Hf -2.655 0.418 -2.650", "Hf -2.744 0.405 2.582", "O -0.909 3.561 -0.960", "O 3.528 -0.653 1.266", "Hf -0.059 2.810 -2.621", "O -1.294 -0.904 -3.524", "O 1.644 -3.142 -1.538", "Hf 2.423 3.030 0.019"]}, "run_times": ["r²SCAN+rVV10 relaxation of the unit cell in our DFT code, with starts or steps proposed by the learned potential PET-MAD, and its Berry phases (12 atoms): 73 s on 8 vCPUs (AMD EPYC).", "r²SCAN+rVV10 relaxations and elastic bands of a clean wall in our DFT code, with starts or steps proposed by the learned potential PET-MAD (108 atoms): 2,751 s on 8 vCPUs (AMD EPYC).", "r²SCAN+rVV10 single points in our DFT code, with a search for lower electronic states (108 atoms): 905 s on 8 vCPUs (AMD EPYC).", "r²SCAN+rVV10 relaxations and elastic bands of the clean wall in the defect's cell, in our DFT code, with starts or steps proposed by the learned potential PET-MAD (216 atoms): 2,625 s on 32 vCPUs (AMD EPYC).", "r²SCAN+rVV10 relaxations of the defect with the wall at one place, in our DFT code, with starts or steps proposed by the learned potential PET-MAD, 6 runs (216 atoms): 522 to 1,380 s each on 16 vCPUs (AMD EPYC, Intel Xeon).", "r²SCAN+rVV10 relaxations in our DFT code, where the defect's forms at the wall's places differed, from each other's (216 atoms): 3,558 s on 16 vCPUs (Intel Xeon).", "a search by the learned potential PET-MAD for forms of the defect with one anion moved far, and r²SCAN+rVV10 relaxations in our DFT code of any low ones, 6 runs: 120 to 527 s each on 16 vCPUs (AMD EPYC, Intel Xeon).", "r²SCAN+rVV10 elastic bands of one step of the wall, in our DFT code, with starts or steps proposed by the learned potential PET-MAD, 3 runs (216 atoms): 2,262 to 3,562 s each on 16 vCPUs (AMD EPYC, Intel Xeon).", "r²SCAN+rVV10 single points in our DFT code, with a search for lower electronic states, 2 runs (216 atoms): 1,195 to 9,057 s each on 16 vCPUs (AMD EPYC, Intel Xeon).", "r²SCAN relaxation of the unit cell in our DFT code, with starts or steps proposed by the learned potential PET-MAD, and its Berry phases (12 atoms): 61 s on 8 vCPUs (AMD EPYC).", "r²SCAN single points in our DFT code, with a search for lower electronic states, 2 runs (216 atoms): 1,281 to 2,680 s each on 16 vCPUs (AMD EPYC).", "PBEsol relaxation of the unit cell in our DFT code, with starts or steps proposed by the learned potential PET-MAD, and its Berry phases (12 atoms): 63 s on 8 vCPUs (AMD EPYC).", "PBEsol single points in our DFT code, with a search for lower electronic states, 2 runs (216 atoms): 302 to 761 s each on 16 vCPUs (AMD EPYC).", "LDA relaxation of the unit cell in our DFT code, with starts or steps proposed by the learned potential PET-MAD, and its Berry phases (12 atoms): 55 s on 8 vCPUs (AMD EPYC).", "LDA single points in our DFT code, with a search for lower electronic states, 2 runs (216 atoms): 310 to 721 s each on 16 vCPUs (AMD EPYC).", "HSE06 relaxation of the unit cell in our DFT code, with starts or steps proposed by the learned potential PET-MAD (12 atoms): 63 s on 8 vCPUs (AMD EPYC).", "HSE06 single points in our DFT code, with a search for lower electronic states (216 atoms): 168 s on one H200.", "HSE06 single points in our DFT code, with a search for lower electronic states (216 atoms): 9,522 s on 32 vCPUs (AMD EPYC)."]}